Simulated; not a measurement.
{"formula": "CaCrO4", "space_group": "I4_1/amd", "property": "point defect", "of": {"defect": "F on O's site"}, "method": {"name": "r²SCAN supercell at one k-point, searched from several starting structures in PBEsol, corrected for its size, and set against HSE06's band edges", "program": "VASP 6.6.1, with our DFT code for the band edges and the permittivity, and pydefect 0.10.1 for the correction"}, "notes": ["Charges from +1 to −3 were calculated, in a supercell of 48 atoms whose images lie 9.6 Å apart. There, at one mean-value k-point, away from Γ, VASP relaxed 18 defect structures with PBEsol, and then, with r²SCAN, the best at each charge that the defect held. A relaxation stops, often at its first step in the second functional, once it is predicted to gain under 4 meV more in the first or 8 meV in the second, and that gain is counted. One that runs out of steps may have up to 50 meV left. The size correction (after Kumagai and Oba) uses a static permittivity of 7.0 to 9.9 by axis.", "Only the nearest neighbours are listed, so longer bonds may be left out. In such a compound of Cr, HSE06's gap may be too wide as well as too narrow, and the levels' depths err with it. The edges' error also passes into the formation energies of charged states, and of those with a shallow or localised carrier.", "The remaining notes are on the crystal's structure and ground state.", "In a chromate or an alkali metal's vanadate, the gap in r²SCAN can be too wide, as four were by 15 to 23% in our tests."], "caution": "Some of these results are doubtful; see the notes after them.", "structure": {"origin_choice": 2, "cell": {"a": 7.23, "c": 6.254}, "sites": [["Ca", "4a", 0, 0.75, 0.125], ["Cr", "4b", 0, 0.25, 0.375], ["O", "16h", 0, 0.0702, 0.2154]], "relaxed_in": "r²SCAN", "starting_structure": "a measured one from the Crystallography Open Database"}, "values": {"host_band_gap_eV": 3.69, "stable_charges": [1, 0], "transition_levels": [{"charges": "+1/0", "above_valence_band_eV": 2.32, "below_conduction_band_eV": 1.38}], "formation_energy_with_fermi_level_at_valence_band_top_eV": {"+1": -0.98, "0": 1.34}, "formation_energy_with_fermi_level_in_mid_gap_eV": 0.87, "growth_for_these_energies": {"favours_the_defect": "most", "chemical_potentials_from_elements_at_0_K_eV": {"F": -3.2, "O": -1.1}, "in_equilibrium_with": ["O₂ gas at 1000 K and 1 bar", "solid CaF₂ from the Materials Project", "solid Cr₂O₃ from the Materials Project"]}, "unpaired_electrons": {"+1": 0, "0": 1}, "capture_of_a_carrier": {"charge_before": 0, "captures": "hole", "zero_phonon_line_eV": 2.32, "relaxation_energy_eV": 0.86, "mean_phonon_energy_meV": 80, "huang_rhys_factor": 10.7, "classical_barrier_to_nonradiative_capture_eV": 0.62, "emission_peak_if_radiative_eV": 1.46, "emission_width_at_300_K_eV": 0.65}}, "ground_state": {"method": "r²SCAN", "program": "our DFT code", "energy_above_hull_meV_per_atom": 0, "magnetic_order": "none"}, "notes_on_the_results": {"notes": ["Aligned by the mean electrostatic potential, HSE06's valence-band top lies 0.67 eV below r²SCAN's, and its conduction-band bottom 0.45 eV above r²SCAN's, whose gap is 2.58 eV with the supercell's settings. Unless it is said below, a deep level stays put while those edges move, so its depth changes by that edge's shift.", "At a charge of +1, it has 1 Cr at 1.76 Å and 1 Ca at 2.42 Å, where O had 1 Cr at 1.64 Å and 1 Ca at 2.38 Å. At a charge of 0, with one unpaired electron and 82% of the atoms' spin on one Cr, it has 1 Cr at 1.82 Å and 2 Ca at 2.36 to 2.51 Å, where O had 1 Cr at 1.64 Å and 2 Ca at 2.38 to 2.49 Å.", "At a charge of 0 the defect can capture a hole from the valence-band top, which frees 2.32 eV. The atoms then move, by 1.5 amu^½ Å in mass-weighted distance, and give 0.86 eV to phonons, so the emission peaks at 1.46 eV. Of that relaxation, 0.32 eV is the correction for the cell's size, mostly for the ions' polarisation beyond it. The motion and its forces are only those within the cell. By the forces that set off that motion, the phonons' mean energy is 80 meV, and so the Huang–Rhys factor is 11. That makes the band 0.62 eV wide at half its height in the cold, and 0.65 eV at 300 K. The two states' parabolas cross 0.62 eV up, which is the classical barrier to capture without light. Any error in HSE06's gap passes into these energies. Stiff modes rule the phonons' mean energy, so the Huang–Rhys factor is a lower bound. The hole is taken from its band's edge, though by this method it first traps itself in this crystal, by 0.40 eV, which would lower the zero-phonon line by as much. In our tests in GaN, this method's emission peaks were 0.15 to 0.9 eV too low.", "At a charge of −1 the extra electrons spread widely from each of the search's usual starting structures that settled in PBEsol, whose conduction band lies too low. So three distorted starting structures were relaxed again at a k-point where that band lies 0.29 eV higher. None gave a settled structure with those electrons localised in the gap. A DX centre isn't ruled out.", "With the Fermi level at the valence-band top, the formation energy is 6.12 eV at a charge of −1. By these runs that charge is never stable, and in a larger cell the defect may not keep it.", "F₂ and O₂ are taken as no richer than at 1000 K and 1 bar, and all else is at 0 K. With the Fermi level less than 0.98 eV above the valence-band top its energy is below zero, so it would form until it had pushed the Fermi level back."], "on_the_method": {"known_error": "Twenty donors' levels were 0.15 eV from measured ones on average, but the seven deeper than 0.1 eV were 0.4 off and the worst 1.4; formation energies were 0.5 eV off for Schottky and Frenkel pairs, nearly all in halides, and a like calculation of neutral oxygen vacancies was 0.8 eV off."}}, "run_times": {"this_property": ["Our DFT code, r²SCAN single point (12 atoms, 4×4×4 k-mesh): 8 s on 4 vCPUs (Intel Xeon Platinum 8488C).", "Our DFT code, HSE06 single point (12 atoms, 4×4×4 k-mesh): 18 s on 16 vCPUs (Intel Xeon).", "Our DFT code, r²SCAN single point with band energies (12 atoms, 5×5×5 k-mesh, bands at 4 k-points): 8 s on 4 vCPUs (Intel Xeon).", "Our DFT code, r²SCAN DFPT Γ-point phonons, permittivity and Born charges with their ground state (12 atoms, 5×5×5 k-mesh, further k-points of its own for the field's response): 21 s on 16 vCPUs (AMD EPYC).", "pydefect, finite-size charge corrections, 20 runs: 2 s each on 4 vCPUs, summing to 40 s.", "Its runs, timed or not, include those on the perfect crystal, and any on an element, but not those behind its hull of competing phases."]}}